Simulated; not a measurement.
{"formula": "Bi2GaTaO7", "space_group": "Imma", "property": "elastic stiffness", "method": {"name": "r²SCAN, from the stresses under strains of about 1% with the atoms relaxed, at 0 K", "program": "dft", "known_error": "In our tests of r²SCAN on semiconductors and insulators without moments, the bulk modulus was typically 6% from the measured one (167 crystals), and the shear modulus 4%, mostly too high (57)."}, "notes": ["The constants are the independent ones, in Voigt's notation, with x along a and y in the plane of a and b.", "The first three moduli are a polycrystal's, as Hill's means of Reuss's and Voigt's bounds, and they give the sound speeds and the Debye temperature. The hydrostatic bulk modulus is a single crystal's, in the limit of zero pressure. The minimum conductivity is Cahill's estimate of what vibrations alone would carry in the same solid fully disordered, at high temperature, and isn't the crystal's.", "An elastically stable crystal can still have unstable vibrations.", "The values leave out spin–orbit coupling.", "The remaining notes are on the crystal's structure and ground state.", "With spin–orbit coupling a gap in r²SCAN is usually too narrow, so it needn't be nearer the real one than the gap without."], "values": {"bulk_modulus_GPa": 182, "shear_modulus_GPa": 74.9, "young_modulus_GPa": 198, "poisson_ratio": 0.32, "elastically_stable": true, "elastic_constants_GPa": {"C11": 275, "C12": 135, "C13": 133, "C22": 305, "C23": 113, "C33": 295, "C44": 64.9, "C55": 65.4, "C66": 83.4}, "density_g_per_cm3": 9.16, "hydrostatic_bulk_modulus_GPa": 182, "bulk_modulus_bounds_GPa": [182, 182], "shear_modulus_bounds_GPa": [74.2, 75.7], "universal_anisotropy_index": 0.1, "bulk_over_shear_modulus": 2.43, "young_moduli_along_x_y_z_GPa": [188, 229, 222], "linear_compressibilities_along_x_y_z_per_TPa": [1.88, 1.76, 1.87], "longitudinal_sound_speed_km_per_s": 5.55, "transverse_sound_speed_km_per_s": 2.86, "mean_sound_speed_km_per_s": 3.2, "debye_temperature_K": 407, "minimum_lattice_thermal_conductivity_W_per_m_K": 1.1}, "structure": {"cell": {"a": 7.33, "b": 7.409, "c": 10.426}, "sites": [["Bi", "4a", 0, 0, 0], ["Bi", "4c", 0.25, 0.25, 0.25], ["Ga", "4d", 0.25, 0.25, 0.75], ["Ta", "4b", 0, 0, 0.5], ["O", "4e", 0, 0.25, 0.1273], ["O", "4e", 0, 0.25, 0.428], ["O", "4e", 0, 0.25, 0.8285], ["O", "16j", 0.197, 0.047, 0.6254]], "relaxed_in": "r²SCAN", "starting_structure": "a calculated one from the Materials Project"}, "ground_state": {"method": "r²SCAN", "program": "dft", "energy_above_hull_meV_per_atom": 91, "magnetic_order": "none"}, "notes_on_the_results": {"notes": ["The remaining notes are on the crystal's structure and ground state.", "Without spin–orbit coupling, a wide gap in r²SCAN of an oxide of Bi is typically within about 10% of the measured edge of absorption."]}, "run_times": {"this_property": ["r²SCAN relaxation in a fixed cell for the elastic constants, 7 runs (22 atoms, 72 k-points): from 8 s (2 steps) to 19 s (4 steps) on 16 vCPUs (AMD EPYC), summing to 1.8 min."]}}